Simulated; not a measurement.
{"formula": "Ag3NbTe4", "space_group": "P-43m", "property": "relaxed structure and formation energy", "method": {"name": "r²SCAN+rVV10", "program": "dft", "known_error": "On compounds with a large volume per atom in our tests, it missed measured formation enthalpies by 0.06 eV per atom and volumes by 1.7% on average. Its competing phases and elements may have used any of our builds. Put on one zero, their energies agreed within 0.13 meV per atom in nine of ten, but about one magnetic run in fifty ended in another state."}, "notes": ["A learned potential took the relaxation's first steps, and DFT finished it. No distortion of lower symmetry was looked for, except any that an order of spins or orbitals brings, so the crystal may be unstable against one.", "The values with spin–orbit coupling rest on a further run, with no atom moved. All the others leave it out.", "The hull is built from a list of measured and predicted phases of these elements, in the same method. Most of those were relaxed by a learned potential and then loosely by DFT, which in a few left the potential's cell as it was.", "In our tests the cohesive energies of 22 transition metals missed by 0.4 eV per atom on average, and a compound carries its elements' errors in proportion.", "The formation energy is relative to fcc Ag, bcc Nb and trigonal Te.", "Our list of phases has no other structure of this formula, so none was compared.", "r²SCAN+rVV10 puts Cu's and Ag's filled d levels too high, so such a compound's gap is typically 0.6 to 1.1 eV too narrow, and can close."], "values": {"formation_energy_eV_per_atom": -0.25, "energy_above_hull_meV_per_atom": 9, "cohesive_energy_eV_per_atom": 3.54, "band_gap_eV": 1.18, "gap_is_direct": false, "least_direct_gap_eV": 1.56, "density_g_per_cm3": 6.05, "volume_Å3_per_atom": 31.8, "magnetic_order": "none", "formation_energy_with_spin_orbit_eV_per_atom": -0.245, "band_gap_with_spin_orbit_eV": 1.09, "least_direct_gap_with_spin_orbit_eV": 1.55, "dimensions_of_bonding": 3, "is_polar": false, "nearest_neighbours_Å": {"Nb–Te": 2.71, "Ag–Te": 2.73}, "neighbours": {"Ag": "4 Te at 2.73 Å and 2 Nb at 3.17 Å [AgTe₄ tetrahedron]", "Nb": "4 Te at 2.71 Å and 6 Ag at 3.17 Å [NbTe₄ tetrahedron]", "Te": "1 Nb at 2.71 Å and 3 Ag at 2.73 Å"}, "lowest_mixture_of_other_formulas": [{"formula": "Ag2Te", "space_group": "P2_1/c", "share_of_atoms": 0.562, "formation_energy_eV_per_atom": -0.081, "structure_is_from": "the Materials Project"}, {"formula": "NbTe2", "space_group": "C2/m", "share_of_atoms": 0.281, "formation_energy_eV_per_atom": -0.547, "structure_is_from": "the Materials Project"}, {"formula": "NbTe4", "space_group": "P4/ncc", "share_of_atoms": 0.156, "formation_energy_eV_per_atom": -0.385, "structure_is_from": "the Materials Project"}], "energy_above_that_mixture_meV_per_atom": 9}, "structure": {"cell": {"a": 6.336}, "sites": [["Ag", "3c", 0, 0.5, 0.5], ["Nb", "1b", 0.5, 0.5, 0.5], ["Te", "4e", 0.2533, 0.2533, 0.2533]], "relaxed_in": "r²SCAN+rVV10", "before_relaxation": {"source": "a calculated one, made by putting other elements into a structure from the Materials Project or the Crystallography Open Database and relaxing it with the learned potential PET-OMat", "space_group": "P-43m", "cell": {"a": 6.466}, "sites": [["Ag", "3c", 0, 0.5, 0.5], ["Nb", "1b", 0.5, 0.5, 0.5], ["Te", "4e", 0.258, 0.258, 0.258]]}}, "notes_on_the_results": {"notes": ["Through its 4 Te, Ag shares edges with 2 Nb, and corners with 8 Ag (Ag–Te–Ag 110°). Through its 4 Te, Nb shares edges with 6 Ag.", "The relaxed crystal is itself among the listed phases, one built by analogy with a form of Cu₃NbTe₄.", "No moments survive from a start with parallel spins.", "The band gap is indirect, from R to X. The least direct gap lies at a point near k = (0.5, 0.5, 0.19). Here k is in the reciprocal axes of the conventional cell."]}, "run_times": {"relaxation_and_ground_state": ["The learned potential PET-MAD, first guess at the structure, which DFT may not use (8 atoms): 11 s on 4 vCPUs (AMD EPYC).", "r²SCAN+rVV10 single point, 3 runs (8 atoms): from 4 s (3×3×3 k-mesh) to 10 s (32 k-points, spin-polarised) on 4 vCPUs, summing to 21 s.", "r²SCAN+rVV10 relaxation (8 atoms, 32 k-points, 6 steps): 14 s on 4 vCPUs (Intel Xeon 6975P-C).", "r²SCAN+rVV10 single point with band energies, 2 runs (8 atoms, 54 k-points): 6 s (bands at 13 k-points) and 36 s (bands at 19 k-points) on 4 vCPUs (AMD EPYC).", "r²SCAN+rVV10+SOC single point with band energies (8 atoms, 3×3×3 k-mesh, bands at 9 k-points): 13 s on 4 vCPUs (Intel Xeon 6975P-C).", "Together these used 6.7 vCPU-minutes."]}}